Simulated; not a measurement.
{"formula": "Co6Zn5Ge", "space_group": "P2/m", "property": "orbital make-up of the electronic states", "method": {"name": "r²SCAN, with Löwdin's projections of the states", "program": "our DFT code", "known_error": "In our tests on 61 crystals, our DFT code and VASP agreed within 0.05 eV on a centre and 1 point on a share nine times in ten, but another choice of orbitals often changes a share by 10 to 60% of itself, and typically moves a centre by 0.1 eV, or by 0.3 for an early metal's d and 0.7 for a metal's p."}, "notes": ["Our DFT code projects the states on free atoms' orbitals, made orthogonal by Löwdin's method, and our own script averages over energy, so counts and shares are approximate.", "A shell's centre is the mean energy of the middle 80% of its filled states, over all its element's atoms, and its marks are the means around their 10% and 90% points. Its count includes its share of the bonds, so a formally empty shell has one too.", "In our tests against measurement (in arXiv:1505.05245 and arXiv:2007.11150), r²SCAN put the d states of Zn and Cd 1.6 to 3.2 eV too high.", "Energies are from the Fermi level, and states are counted down to −12 eV, or −17 for Zn 3d, Ge 4s and Ge 4p. A shell may have gaps between its marks, so its centre is a mean and needn't be a level. Weight in a distant band can pull a mark far out, and the centre too.", "Densities of states are of both spins, and are converged to about 5%, except beside narrow peaks and in dips. Those at the Fermi level are averaged over about 0.1 eV, so beside a steep edge they take in its tail.", "The rest of the states lies in shells that aren't named, such as most elements' outer s, or in no orbital, as between the atoms. Most metals' empty p shells aren't projected on, so their neighbours' counts and shares take in part of that weight.", "The remaining notes are on the crystal's structure and ground state.", "r²SCAN puts the magnetic metals Cr, Fe and Co too low in energy beside many of their compounds, so one that has been made can seem unstable, most of all where that element is among its competing phases.", "r²SCAN can give a metal moments that are too large, or that the real one lacks, and can choose the wrong order."], "caution": "The crystal's structure or ground state is in some doubt; see the notes after the results.", "structure": {"cell": {"a": 4.343, "b": 5.348, "c": 6.357, "beta": 95.45}, "sites": [["Co", "2i", 0, 0.2542, 0], ["Co", "4o", 0.3377, 0.2507, 0.6714], ["Zn", "1d", 0.5, 0, 0], ["Zn", "2m", 0.1635, 0, 0.3361], ["Zn", "2n", 0.1666, 0.5, 0.3429], ["Ge", "1e", 0.5, 0.5, 0]], "relaxed_in": "r²SCAN", "starting_structure": "a calculated one from the Alexandria database"}, "values": {"filled_shells": {"Co 3d": {"electrons_per_atom": 7.9, "centre_eV": -2.52, "lower_mark_eV": -4.4, "upper_mark_eV": -0.9}, "Zn 3d": {"electrons_per_atom": 10.0, "centre_eV": -7.71, "lower_mark_eV": -8.2, "upper_mark_eV": -7.0}, "Ge 4s": {"electrons_per_atom": 1.6, "centre_eV": -10.01, "lower_mark_eV": -11.8, "upper_mark_eV": -4.3}, "Ge 4p": {"electrons_per_atom": 3.6, "centre_eV": -4.77, "lower_mark_eV": -8.2, "upper_mark_eV": -1.3}}, "states_at_the_fermi_level_per_eV_per_atom": 0.29, "mean_states_per_eV_per_atom_in_ranges_from_the_fermi_level": {"−1.5 to 0 eV": 0.71, "−0.3 to 0 eV": 0.32, "0 to 0.3 eV": 0.29, "0 to 1.5 eV": 0.62}, "shares_at_the_fermi_level_percent": {"Co 3d": 55, "Ge 4p": 7, "Zn 3d": 1, "Ge 4s": 1, "the rest": 35}, "states_at_the_fermi_level_per_eV_per_atom_of_its_element": {"Co 3d": 0.32, "Zn 3d": 0.009, "Ge 4s": 0.043, "Ge 4p": 0.25}}, "ground_state": {"method": "r²SCAN", "program": "our DFT code", "energy_above_hull_meV_per_atom": 85, "magnetic_order": "ferromagnetic", "kind_of_order_is_decided_in_this_method": false}, "notes_on_the_results": {"notes": ["Within 1.5 eV of the Fermi level the density of states, per eV and atom and averaged over about 0.1 eV, is highest (1.27) at −0.85 eV. Within 1.5 eV of the Fermi level it is lowest (0.28) at +0.10 eV.", "The remaining notes are on the crystal's structure and ground state.", "The crystal's relaxation began in space group Cmmm with 12 atoms in the primitive cell, and didn't keep that symmetry.", "The magnetic order is undecided, since an order that lay near or below parallel spins in rougher runs has no final run on this structure."]}, "run_times": {"this_property": ["Our DFT code, r²SCAN single point with density of states, with its SCF unconverged (24 atoms, 6×6×6 k-mesh, 1,100-point k-mesh for the density of states, spin-polarised): 7.8 min on 16 vCPUs (AMD EPYC).", "Our DFT code, r²SCAN single point with density of states (24 atoms, 6×6×6 k-mesh, 1,100-point k-mesh for the density of states, spin-polarised): 9.9 min on 32 vCPUs (AMD EPYC).", "Together these used 7.4 vCPU-hours."]}}